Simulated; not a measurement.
{"formula": "Sr3Ga2S6", "space_group": "C2/c", "property": "band gap under pressure", "method": {"name": "r²SCAN, from cells of slightly less and more volume with the shape and atoms relaxed, at 0 K", "program": "dft", "known_error": "In our tests of r²SCAN on nine mostly stiff crystals without moments, the gap's dE/d ln V was on average 1.0 eV from the measured one and its dE/dP 7 meV per GPa, though a soft crystal's error per GPa can be many times that."}, "notes": ["The remaining notes are on the crystal's structure and ground state.", "The gap in r²SCAN is typically 20 to 30% too narrow, by our tests."], "caution": "Some of these results are doubtful; see the notes after them.", "values": {"gap_slope_with_pressure_meV_per_GPa": -6.1, "gap_slope_with_log_volume_eV": 0.24, "least_direct_gap_slope_with_log_volume_eV": 0.24, "hydrostatic_bulk_modulus_GPa": 39.2}, "structure": {"cell": {"a": 8.843, "b": 13.969, "c": 8.815, "beta": 90.31}, "sites": [["Sr", "4e", 0, 0.032, 0.25], ["Sr", "8f", 0.0962, 0.3643, 0.0042], ["Ga", "8f", 0.1819, 0.1615, 0.569], ["S", "8f", 0.0665, 0.139, 0.9672], ["S", "8f", 0.1768, 0.4529, 0.3257], ["S", "8f", 0.2093, 0.3118, 0.6691]], "relaxed_in": "r²SCAN", "starting_structure": "a guess, made by putting other elements into another crystal's structure, and relaxing or resizing it with learned potentials"}, "ground_state": {"method": "r²SCAN", "program": "dft", "energy_above_hull_meV_per_atom": 52, "band_gap_eV": 3.33, "magnetic_order": "none"}, "notes_on_the_results": {"notes": ["With 2% less and more volume (steps of 0.02 in ln V), and the shape and atoms relaxed, the pressure changes by +0.83 and −0.74 GPa, which is a bulk modulus of 39.2 GPa. Each 1% of volume changes a by 0.26%, b by 0.36% and c by 0.38%, and the angles too.", "The r²SCAN gap changes by −5 meV when squeezed and by +4 meV when stretched, so dE/d ln V is 0.24 eV and dE/dP is −6.1 meV per GPa.", "The gap stays direct, so the least direct gap has nearly the same slope.", "A slope of under 1 eV in the volume is within the method's error, so even its sign is unsure."]}, "run_times": {"this_property": ["r²SCAN relaxation in a fixed cell, 7 runs (22 atoms, 72 k-points): from 15 s (3 steps) to 49 s (5 steps) on 16 vCPUs, summing to 3.7 min.", "r²SCAN single point with band energies, 3 runs (22 atoms, 16 k-points): from 14 s to 17 s (both of those: bands at 50 k-points) on 16 vCPUs (Intel Xeon), summing to 47 s.", "Together these used 71 vCPU-minutes."]}}